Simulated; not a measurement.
{"material": "Al0.67Sc0.33N with Ga on 16.7% of the cation sites, as a (0001) film at -3% biaxial strain", "series": ["Al0.67Sc0.33N with 8 X on cation sites, in a cell of 48 formula units, as a film at -3% strain: the element X changes", "Al0.67Sc0.33N with n Ga on cation sites, in a cell of 48 formula units, as a film at -3% strain: the number n changes", "Al0.67Sc0.33N with 8 Ga on cation sites, in a cell of 48 formula units, as a film: the strain changes"], "method": "Plane-wave PAW DFT in our DFT code, with static nuclei, in a neutral periodic cell of 48 formula units, Al24Sc16Ga8N48. Structures were searched with the learned potential PET-MAD, which also proposed the steps, and relaxed on r²SCAN+rVV10's forces at the k-point (¼, ¼, ¼). Values in r²SCAN, PBEsol and LDA are each relaxed again in that functional, on its own lattice, and HSE06's are single points on the r²SCAN+rVV10 structures. Energies, gaps and charges are taken on four k-points that include Γ, after a search for lower electronic states, which also tries spin in the main method, and in the others if the gap is narrow. A gap is between the last filled and the first empty level there, a defect's included. The smooth cutoff is centred at 570 eV, or 510 eV in HSE06. The film is a bulk cell with no surfaces, whose plane is held at this strain from the same composition's stress-free wurtzite phase (positive is tensile). Its height is free. The cations are in one fixed quasi-random arrangement. Coordinations are Hoppe's effective ones, with their weighted bond lengths. The layered structure is the wurtzite's own cell, relaxed with each column's mean buckling held at zero, so it needn't be a minimum. Two cells' levels are lined up by the mean electrostatic potential at their N atoms. There is no vibrational, surface or interface energy.", "known_errors": ["The checks against measurements give mean differences, for r²SCAN+rVV10 unless another method is named. Our marks were set beforehand. A value's is in brackets, and changes between compositions or stresses have to be within 50% of their size, with 80% going the right way.", "The lattice constant a, against AlScN and GaScN films: 0.8% off on 13 values (mark 1%); the changes are 31% off; 9 of 9 go the right way. This met our marks.", "The ratio c/a, against AlScN, AlBN, GaScN and ZnMgO films: 0.9% off on 20 values (mark 1.5%); the changes are 33% off; 12 of 12 go the right way. This met our marks.", "The HSE06 gap, against AlScN, AlBN, AlYN and ZnMgO films: 12% off on 13 values (mark 10%); the changes are 39% off; 7 of 8 go the right way. This missed our marks.", "The dopant's share past which rock salt is lower than wurtzite, against where it first appears in films: 33% off on 4 values (mark 25%). This missed our marks. It's 49% against 35 to 40% in AlScN, 37% against 58% in ZnMgO, and 19% against 30% in AlCrN.", "Other dopants weren't checked, nor the effects of vacancies or strain.", "VASP's r²SCAN+rVV10 differs by 1% on 7 energies (of 339 meV per formula unit on average).", "In undoped crystals, on 33 energies (of 350 meV per formula unit on average), the differences from the RPA are 3% for r²SCAN+rVV10, 5% for r²SCAN, 9% for PBEsol, 6% for LDA and 4% for HSE06.", "A doped cell's stress-free phases are searched twice, the second time harder. So a lower form may remain.", "Another quasi-random arrangement of the dopants changed 36 energies between phases by 5% on average, and 27 meV per formula unit at most."], "energy_over_the_wurtzite_phase_meV_per_formula_unit": {"layered hexagonal (held flat)": {"r²SCAN+rVV10": 494.5, "r²SCAN": 497.5, "PBEsol": 455.6, "LDA": 460.3, "HSE06": 491.5, "methods_agree_on_the_sign": "yes"}}, "lowest_of_these": {"r²SCAN+rVV10": "wurtzite", "r²SCAN": "wurtzite", "PBEsol": "wurtzite", "LDA": "wurtzite", "HSE06": "wurtzite"}, "changes": {"from": "Al0.67Sc0.33N with Ga on 16.7% of the cation sites, as a (0001) film at 0% biaxial strain", "the layered hexagonal (held flat) phase's energy over the wurtzite phase's, in meV per formula unit": {"r²SCAN+rVV10": 228.0, "r²SCAN": 220.7, "PBEsol": 225.1, "LDA": 233.8, "HSE06": 223.4, "methods_agree_on_the_sign": "yes"}, "the wurtzite phase's gap, in eV": {"r²SCAN+rVV10": 0.2, "r²SCAN": 0.18, "PBEsol": 0.24, "LDA": 0.27, "HSE06": 0.21, "methods_agree_on_the_sign": "yes"}, "the wurtzite phase's last filled and first empty levels, in eV": {"HSE06": [-0.21, 0.0]}}, "phases": {"wurtzite": {"search": "PET-MAD relaxed 17 starts, of which 17 kept this phase, and r²SCAN+rVV10 refined 1.", "r²SCAN+rVV10": {"a_A": 3.172, "c_A": 5.215, "c_over_a": 1.644, "mean_u": 0.378, "least_and_most_buckling_of_a_column_A": [0.47, 0.75], "volume_per_cation_site_A3": 22.72, "by_element": {"Al": {"coordination": 4.0, "bond_A": 1.884, "bader_charge_e": 2.5}, "Sc": {"coordination": 4.0, "bond_A": 2.05, "bader_charge_e": 1.87}, "Ga": {"coordination": 4.0, "bond_A": 1.942, "bader_charge_e": 1.64}, "N": {"coordination": 3.8, "bond_A": 1.933, "bader_charge_e": -2.14}}, "mean_stress_in_the_plane_GPa": -10.1}, "r²SCAN": {"a_A": 3.174, "c_A": 5.227}, "PBEsol": {"a_A": 3.175, "c_A": 5.215}, "LDA": {"a_A": 3.152, "c_A": 5.166}, "gap_eV": {"r²SCAN+rVV10": 3.9, "r²SCAN": 3.92, "PBEsol": 3.47, "LDA": 3.46, "HSE06": 4.79}}, "layered hexagonal (held flat)": {"r²SCAN+rVV10": {"a_A": 3.172, "c_A": 4.829, "c_over_a": 1.522, "mean_u": 0.5, "least_and_most_buckling_of_a_column_A": [0.0, 0.0], "volume_per_cation_site_A3": 21.03, "by_element": {"Al": {"coordination": 3.2, "bond_A": 1.786, "bader_charge_e": 2.51}, "Sc": {"coordination": 3.9, "bond_A": 1.994, "bader_charge_e": 1.85}, "Ga": {"coordination": 3.0, "bond_A": 1.808, "bader_charge_e": 1.66}, "N": {"coordination": 3.1, "bond_A": 1.835, "bader_charge_e": -2.15}}, "mean_stress_in_the_plane_GPa": -42.3}, "r²SCAN": {"a_A": 3.174, "c_A": 4.911}, "PBEsol": {"a_A": 3.175, "c_A": 4.761}, "LDA": {"a_A": 3.152, "c_A": 4.661}, "gap_eV": {"r²SCAN+rVV10": 2.36, "r²SCAN": 2.53, "PBEsol": 1.8, "LDA": 1.63, "HSE06": 3.14}, "last_filled_and_first_empty_levels'_shifts_from_the_wurtzite_phase_eV": {"HSE06": [1.23, -0.42]}}}, "r²SCAN+rVV10_structure_of_the_wurtzite_phase": {"cell_A": [[9.515, 0.0, 0.0], [0.0, 10.987, 0.0], [0.0, 0.0, 10.43]], "fractional_positions": {"Al": "0.9990 0.0086 0.9977; 0.1658 0.2441 0.0005; 0.9972 0.1604 0.2462; 0.9949 0.0069 0.5008; 0.9950 0.1664 0.7509; 0.1592 0.9253 0.2548; 0.9925 0.4963 0.5086; 0.9958 0.6686 0.7458; 0.1598 0.9203 0.7487; 0.3331 0.1675 0.2566; 0.5047 0.4093 0.2555; 0.5094 0.2506 0.4944; 0.3362 0.4960 0.0073; 0.4999 0.7484 0.9981; 0.5073 0.9205 0.2553; 0.5096 0.7506 0.5031; 0.5039 0.9140 0.7446; 0.8325 0.2447 0.9957; 0.6699 0.1623 0.2559; 0.8330 0.2482 0.5028; 0.6721 0.1633 0.7438; 0.8367 0.9224 0.2541; 0.6741 0.4998 0.5031; 0.8384 0.9218 0.7461", "Sc": "0.1630 0.4100 0.2461; 0.9967 0.4947 0.9892; 0.1567 0.7547 0.0015; 0.1613 0.7543 0.4975; 0.3326 0.9961 0.0068; 0.5035 0.2524 0.0072; 0.3370 0.0012 0.4875; 0.3322 0.1634 0.7432; 0.5069 0.4142 0.7474; 0.3377 0.6715 0.2408; 0.3357 0.4969 0.4944; 0.3345 0.6703 0.7563; 0.6685 0.9994 0.9966; 0.8311 0.4103 0.2533; 0.8306 0.7543 0.9946; 0.6673 0.6702 0.2522", "Ga": "0.1565 0.2513 0.5003; 0.1636 0.4140 0.7541; 0.9953 0.6714 0.2584; 0.6726 0.9999 0.5016; 0.8326 0.4119 0.7474; 0.6625 0.4990 0.0001; 0.8308 0.7526 0.5049; 0.6710 0.6697 0.7480", "N": "0.9981 0.0010 0.1836; 0.1648 0.2314 0.1837; 0.9910 0.1665 0.4320; 0.1491 0.4174 0.4428; 0.9994 0.0056 0.6843; 0.1502 0.2506 0.6874; 0.9996 0.1712 0.9358; 0.1805 0.4068 0.9456; 0.9957 0.5104 0.1849; 0.1571 0.7631 0.2027; 0.9875 0.6557 0.4446; 0.1496 0.9294 0.4332; 0.9987 0.5032 0.6935; 0.1544 0.7568 0.6982; 0.9951 0.6647 0.9230; 0.1545 0.9283 0.9305; 0.3355 0.0003 0.2152; 0.5031 0.2438 0.2075; 0.3351 0.1847 0.4393; 0.5197 0.4124 0.4376; 0.3325 0.9842 0.6890; 0.5142 0.2403 0.6755; 0.3282 0.1683 0.9415; 0.4945 0.4237 0.9426; 0.3456 0.4886 0.1912; 0.5058 0.7690 0.1759; 0.3469 0.6758 0.4409; 0.5168 0.9078 0.4349; 0.3262 0.4966 0.6902; 0.5104 0.7553 0.6824; 0.3365 0.6607 0.9613; 0.4993 0.9036 0.9250; 0.6697 0.0015 0.2000; 0.8324 0.2349 0.1797; 0.6720 0.1674 0.4383; 0.8333 0.4122 0.4542; 0.6697 0.9986 0.6919; 0.8344 0.2437 0.6853; 0.6740 0.1703 0.9245; 0.8191 0.4046 0.9357; 0.6568 0.4939 0.1864; 0.8397 0.7632 0.1936; 0.6671 0.6629 0.4505; 0.8397 0.9192 0.4385; 0.6783 0.5066 0.6825; 0.8377 0.7575 0.6935; 0.6548 0.6631 0.9359; 0.8465 0.9275 0.9262"}}, "run_times": ["one phase's search with PET-MAD, and its r²SCAN+rVV10 relaxations in our DFT code, 2 runs (96 atoms): 183 to 266 s each on 4 vCPUs (AMD EPYC).", "one phase's r²SCAN+rVV10 relaxations in our DFT code as a clamped film, with starts and steps from PET-MAD (96 atoms): 134 s on 8 vCPUs (AMD EPYC).", "one route's r²SCAN+rVV10 relaxations and elastic bands in our DFT code, with starts and steps from PET-MAD (96 atoms): 1,510 s on 8 vCPUs (Intel Xeon).", "r²SCAN+rVV10 single points in our DFT code, with a search for lower electronic states and Bader charges (96 atoms): 461 s on 8 vCPUs (AMD EPYC).", "the phases, bands and saddle relaxed again in r²SCAN, in our DFT code, with steps from PET-MAD (96 atoms): 1,070 s on 8 vCPUs (Intel Xeon).", "r²SCAN single points in our DFT code, with a search for lower electronic states (96 atoms): 312 s on 8 vCPUs (Intel Xeon).", "the phases, bands and saddle relaxed again in PBEsol, in our DFT code, with steps from PET-MAD (96 atoms): 626 s on 8 vCPUs (Intel Xeon).", "PBEsol single points in our DFT code, with a search for lower electronic states (96 atoms): 54 s on 8 vCPUs (AMD EPYC).", "the phases, bands and saddle relaxed again in LDA, in our DFT code, with steps from PET-MAD (96 atoms): 754 s on 8 vCPUs (Intel Xeon).", "LDA single points in our DFT code, with a search for lower electronic states (96 atoms): 142 s on 8 vCPUs (Intel Xeon).", "HSE06 single points in our DFT code, with a search for lower electronic states (96 atoms): 27 s on one H100."]}